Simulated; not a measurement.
{"formula": "Pb5(PO4)3Cl", "space_group": "P6_3/m", "property": "the electronic and static permittivities, Born charges and optical vibrations at Γ", "method": {"name": "the dielectric response, starting from the crystal as relaxed in HSE06", "program": "our DFT code", "run_in": "HSE06", "by_quantity": ["birefringence: HSE06, of the electrons alone, at long wavelengths; in size", "refractive index: HSE06, of the electrons alone, at long wavelengths"], "in_general": "Perturbation theory gives the electronic permittivity and, except in most magnets, the Born charges. Where it can't take the ground state's functional, another stands in. Harmonic vibrations give the ions' part. Against measurements, r²SCAN's electronic permittivity was typically 5% off (HSE06's 2%), at worst 31% high or 66% low, and the top frequency 3%. Across 120 crystals, r²SCAN's static permittivity was typically 4% off below 20, and 21% above. Our DFT code gives the electrons' response and force constants. A repeat uses VASP. Our own scripts take slopes where runs give only forces or Berry phases, impose symmetry and sum rules, find the modes, and apply Gonze and Lee's formulas.", "caveats": ["Our DFT code calculated the response to a field and the vibrations at Γ by perturbation theory in HSE06, for the relaxed crystal. The force constants come from a coarser k-mesh than usual, and are corrected by the change that r²SCAN shows between the two. The field's k-mesh was a little too coarse. So the response is corrected by two thirds of the change that r²SCAN shows from that mesh to a converged one, since HSE06's electronic permittivity changed by about that share in our tests.", "Those differ slightly, which adds to the error of any difference between the runs, and can by itself fail a check."]}, "caution": "Some of these results are doubtful; see the notes after them.", "values": {"electronic_permittivity": 3.85, "static_permittivity": null, "refractive_index": 1.962, "birefringence": 0.006, "lowest_optical_vibration_at_Γ_in_cm⁻¹": -43, "highest_vibration_at_Γ_without_the_longitudinal_shift_in_cm⁻¹": 1112, "highest_vibration_at_Γ_with_the_longitudinal_shift_in_cm⁻¹": 1112}, "structure": {"cell": {"a": 10.118, "c": 7.337}, "sites": [["Pb", "4f", "1/3", "2/3", 0.0068], ["Pb", "6h", 0.2622, 0.021, 0.25], ["P", "6h", 0.4135, 0.3799, 0.25], ["O", "6h", 0.1386, 0.6481, 0.25], ["O", "6h", 0.5299, 0.1216, 0.25], ["O", "12i", 0.0877, 0.3625, 0.5811], ["Cl", "2b", 0, 0, 0]], "relaxed_in": "HSE06", "starting_structure": "a measured one from the Crystallography Open Database"}, "notes_on_the_results": {"notes": ["Our DFT code calculated the response to a field and the vibrations at Γ by perturbation theory in HSE06, for the relaxed crystal. The force constants come from a coarser k-mesh than usual, and are corrected by the change that r²SCAN shows between the two. The field's k-mesh was a little too coarse. So the response is corrected by two thirds of the change that r²SCAN shows from that mesh to a converged one, since HSE06's electronic permittivity changed by about that share in our tests. Uncorrected, its mean is 3.84.", "Electronic permittivity ε∞, with the ions held: 3.86 in the plane of a and b and 3.84 along c, with a mean of 3.85. Well below the gap and above the vibrations, the mean gives a refractive index of 1.962, and the birefringence is 0.006, with the lower index for a field along c.", "Born charges in e, as means over directions, with their range over an element's sites: Pb +3.39 to +3.44, P +3.70, O −2.35 to −2.14, Cl −1.79.", "The static permittivity is too unsure to count as a result. A vibration at Γ is imaginary, at 43i cm⁻¹, so in HSE06 the crystal would distort, unless zero-point motion or heat holds it. The ions' response holds only at a minimum. Moving the atoms along the vibration at 43i cm⁻¹ would lower the space group to P6_3. From the electrons and the real vibrations alone, the static permittivity would be 24.4 in the plane of a and b and 36.7 along c, with a mean of 28.5.", "Optical vibrations at Γ, without the longitudinal shift, run from 43i to 1112 cm⁻¹, and number 123. Other imaginary ones lie at 20i cm⁻¹. The lowest one's kinetic energy is 51% Pb, 36% O and 13% P, and the highest one's 55% O and 45% P. With the field that a long polar wave brings, the polar vibrations reach 1107 cm⁻¹ at most, so the highest frequency is still the 1112 of one that isn't polar.", "By site, the lowest vibration's kinetic energy is 43% Pb2, 32% O3 and 13% P."], "on_the_method": {"caveats": ["The static permittivity is too unsure to count as a result. A vibration at Γ is imaginary, at 43i cm⁻¹, so in HSE06 the crystal would distort, unless zero-point motion or heat holds it.", "Other imaginary ones lie at 20i cm⁻¹."]}}, "run_times": {"this_calculation": ["Our DFT code, HSE06 DFPT Γ-point phonons with their ground state (42 atoms, 12 k-points): 30 min on 32 vCPUs (Intel Xeon).", "Our DFT code, r²SCAN DFPT Γ-point phonons with their ground state, 2 runs (42 atoms): 1.9 min (12 k-points) and 2.4 min (3×3×3 k-mesh) on 16 vCPUs.", "Our DFT code, HSE06 single point (42 atoms, 2×2×2 k-mesh): 21 s on 16 vCPUs (AMD EPYC).", "Our DFT code, HSE06 DFPT permittivity and Born charges with their ground state (42 atoms, 2×2×2 k-mesh): 10 min on 32 vCPUs (AMD EPYC).", "Our DFT code, r²SCAN DFPT permittivity and Born charges with their ground state (42 atoms, 2×2×2 k-mesh): 2.5 min on 16 vCPUs (Intel Xeon).", "Our DFT code, r²SCAN DFPT permittivity and Born charges with their ground state (42 atoms, 3×3×3 k-mesh, further k-points of its own for the field's response): 44 s on 16 vCPUs (AMD EPYC).", "Together these used 23 vCPU-hours."]}}